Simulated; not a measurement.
{"formula": "Hf4BCS2", "space_group": "P2/m", "property": "optical response and colour of a metal", "method": {"name": "r²SCAN", "program": "dft", "known_error": "In our tests on 21 metals, its reflectance near 633 nm missed the measured one by 4 percentage points in the median, but by 19 to 28 in copper, TiN and AuAl₂, and in an earlier test by 38 in VN."}, "notes": ["The spectrum is that of independent particles, without local fields or spin–orbit coupling. The free electrons' damping isn't calculated, but taken as 0.1 eV. The transitions between bands are smeared by 0.1 eV, and their lifetimes, which would smooth peaks and dips, are left out.", "A reflectance is a flat surface's at normal incidence, and the colour is that of its mirror reflection in daylight. They and ε are means over polarisations. The film is free-standing and has that mean ε, and the sunlight is AM1.5G. The sphere is far smaller than the wavelength, and a value for a range is a mean over photon energy. The dip is the lowest clear local minimum from 390 to 750 nm, and its place is only rough.", "The lowest plasmon is taken as the first energy at which ε₁ rises through zero with an ε₂ under 2, or under 5 if that zero is sharp. The strongest peak of energy loss can lie far higher. Over 8 eV ε₁ often grazes zero, so the plasmon can be many eV wide, and another zero could have counted. Its energy hasn't been tested against measurement."], "structure": {"cell": {"a": 5.959, "b": 3.442, "c": 6.345, "beta": 108.3}, "sites": [["Hf", "2m", 0.2689, 0, 0.8013], ["Hf", "2n", 0.2365, 0.5, 0.2025], ["B", "1a", 0, 0, 0], ["C", "1e", 0.5, 0.5, 0], ["S", "1f", 0, 0.5, 0.5], ["S", "1g", 0.5, 0, 0.5]], "relaxed_in": "r²SCAN", "starting_structure": "a calculated one from the Alexandria database"}, "values": {"unscreened_plasma_energy_of_free_electrons_eV": 4.37, "least_unscreened_plasma_energy_over_polarisations_eV": 2.41, "polarisation_of_plasmon_and_onset": "in the direction in which the crystal conducts best", "lowest_plasmon_eV": 21.06, "interband_onset_eV": null, "reflectance_percent": {"450 nm": 36, "550 nm": 32, "633 nm": 36, "650 nm": 38}, "permittivity_at_633_nm": {"ε1": 5.6, "ε2": 4.6}, "dip_in_reflectance": {"wavelength_nm": 570, "reflectance_percent": 32}, "interband_ε2": {"0.5 eV": 44, "0.75 eV": 41, "1 eV": 13, "1.25 eV": 6.8, "1.5 eV": 4.3, "2 eV": 4.5, "3 eV": 13, "5 eV": 8.8}, "colour_CIELAB": {"L*": 64, "a*": 4, "b*": -4, "C*": 6}, "sunlight_absorbed_by_an_opaque_piece_percent": 49, "daylight_through_a_10_nm_film_percent": 51, "width_of_hyperbolic_range_eV": 0.84, "absorption_of_a_small_sphere_in_water_um2_per_um3": {"400 to 700 nm": 17, "700 to 1350 nm": 7.7}, "mean_interband_ε2_from_800_to_2500_nm": 22}, "ground_state": {"method": "r²SCAN", "program": "dft", "energy_above_hull_meV_per_atom": 58, "magnetic_order": "none"}, "notes_on_the_results": {"notes": ["The free electrons' plasma energy is 4.37 eV (5.2 along a, 5.0 along b and 2.4 perpendicular to the ab plane). The plasmon is given for light polarised in the direction in which the crystal conducts best. That polarisation's ε₁ first rises through zero at 1.99 eV, but with an ε₂ of 4.4 that is too damped to count as a plasmon. With such a loss a zero counts only if its width is under a fifth of its energy, and this one's width is 0.56 eV. The lowest zero that is sharp, or has little loss, is the plasmon at 21.06 eV.", "Up to 8 eV, the mean ε₂ of the transitions between bands has local peaks of 62 at 0.6 eV, 13 at 3.0 eV and 9.9 at 6.9 eV. For light polarised in the direction in which the crystal conducts best, the ε₂ of the transitions between bands is already over 1 at 0.3 eV, the lowest energy that is looked at, so no onset is given. A clear window, in which it stays under 1 just above the plasmon, is looked for only where the plasmon lies under 5 eV.", "At 633 nm, by axis, ε is −0.94 + 5.1i along b, −0.47 + 4.4i along a and 18 + 4.3i perpendicular to the ab plane. Depending on the polarisation, the reflectance runs from 32 to 39%, a contrast of 8 points by the unrounded values.", "Between 0.5 and 5 eV, a small sphere of it in water absorbs with its most prominent peak at 1.81 eV, where its cross-section for each volume is 29 μm² per μm³ and ε is −3.1 + 4.4i for the polarisation that absorbs most. By 5 eV that cross-section has risen further, to 38. The sphere's plasmon needs ε₁ near −3.5 and a small ε₂.", "From 0.90 eV to 1.74 eV the crystal is hyperbolic: ε₁ is negative for one polarisation and positive for another, and in both larger in size than ε₂. The loss matters least at 1.36 eV, where ε is −17 + 7.2i along a and 12 + 3.3i perpendicular to the ab plane. Its lower end is set by the positive ε₁, and just beyond it ε is 6.1 + 6.3i perpendicular to the ab plane. Its upper end is set by the negative ε₁, and just beyond it ε is −4.4 + 4.5i along a."]}, "run_times": {"this_property": ["r²SCAN single point with independent-particle optics (8 atoms, 480 k-points, 240-point k-mesh for the optics, 120 bands, k·p interpolation between the k-points): 1.8 min on 4 vCPUs (AMD EPYC)."]}}